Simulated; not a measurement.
{"formula": "BaLaRu2Ge2", "space_group": "P4mm", "property": "plasma frequency and Fermi velocity", "method": {"name": "r²SCAN", "program": "The DFT code and BoltzTraP2 26.3.1", "known_error": "In our tests on 28 metals, its plasma frequencies missed the measured ones by 13% in the median and were mostly too high, most of all in the magnets Fe and FeSn, at 1.7 and 2.6 times the measured."}, "notes": ["BoltzTraP2 interpolated the bands from 147 irreducible k-points. The sums over the Fermi surface are at 300 K, without spin–orbit coupling. The plasma frequency is Drude's, unscreened. All electrons are taken to have one mean free path λ, which isn't calculated. Correlations that make electrons heavier are left out."], "structure": {"cell": {"a": 4.351, "c": 7.875}, "sites": [["Ba", "1a", 0, 0, 0], ["La", "1b", 0.5, 0.5, 0.4004], ["Ru", "2c", 0.5, 0, 0.6625], ["Ge", "1a", 0, 0, 0.5074], ["Ge", "1b", 0.5, 0.5, 0.8185]], "relaxed_in": "r²SCAN", "starting_structure": "a calculated one from the Open Quantum Materials Database"}, "values": {"plasma_frequency_eV": 2.33, "rms_fermi_velocity_1e5_m_per_s": 2.94, "resistivity_times_mean_free_path_1e-16_ohm_m2": 27.5, "lowest_plasma_frequency_eV": 2.3, "highest_plasma_frequency_eV": 2.38, "resistivity_times_mean_free_path_along_best_axis_1e-16_ohm_m2": 24.9, "resistivity_times_mean_free_path_along_worst_axis_1e-16_ohm_m2": 29.1}, "ground_state": {"method": "r²SCAN", "program": "dft", "energy_above_hull_meV_per_atom": 40, "magnetic_order": "none"}, "notes_on_the_results": {"notes": ["The plasma frequency is 2.30 eV in the ab plane and 2.38 along c, with a root mean square of 2.33. On their own k-mesh, these sums have 0.60 states per eV and atom at the Fermi level.", "The resistivity times λ is 29.1 × 10⁻¹⁶ Ω m² in the ab plane and 24.9 along c, with a harmonic mean of 27.5."]}, "run_times": {"this_property": ["r²SCAN single point with band energies, 2 runs (6 atoms, 294 k-points): 18 s (bands at 60 k-points) and 23 s (bands at 147 k-points) on 4 vCPUs (AMD EPYC).", "r²SCAN single point with band energies (6 atoms, 294 k-points, bands at 320 k-points): 15 s on 16 vCPUs (AMD EPYC).", "BoltzTraP2, band interpolation and Boltzmann transport, 2 runs (6 atoms, 6 bands): 4 s (60 irreducible k-points) and 4 s (147 irreducible k-points) on 4 vCPUs (AMD EPYC).", "Together these used 7.3 vCPU-minutes."]}}